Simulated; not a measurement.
{"material": "amorphous ZrO₂ on SiGe", "family": "amorphous oxides melted in DFT on cubic channels", "design": {"channel": "SiGe", "host": "Zr", "guest": null, "share": 0.3, "nitrogen": 0}, "what": "one periodic stack of amorphous ZrO₂ and SiGe(001), with two interfaces", "formula": "Zr38Ge44O92Si44", "method": "A stack is periodic, with two abrupt interfaces on SiGe(001), and has no native oxide, interlayer, hydrogen or fixed charge. The insulator has just enough extra anions to take the electrons of the faces' cut bonds. The channel is an unstrained, ordered cell of eight atoms, and not a random alloy. The insulator was first melted and quenched between the faces by the learned potential PET-MAD. It was melted again by Langevin dynamics in r²SCAN (420 eV, Γ point, steps of 3 fs, every mass set to 25 u), for 3.6 ps at 4500 K, and cooled over 8.1 ps. The channel was held as the potential had left it, and its outer three planes were freed below 1100 K. Then r²SCAN relaxed it for up to about eight steps at one k-point, with the channel's inner planes held, and lined up the two sides by the potentials at their atoms. The insulator's edges are medians over 6 cells of the glass alone, which PET-MAD quenched and r²SCAN relaxed. They are from PBE0 with 1/ε∞ of exact exchange, in one snapshot of PET-MAD's zero-point and 300 K vibrations. The channel's edges are HSE06's at r²SCAN's lattice, with the valence edge raised as spin–orbit coupling raises r²SCAN's. The code is our DFT code, but for the channel's lattice and spin–orbit shift and the glass's ε∞, which are VASP's.", "check_against_measurements": {"summary": "This method failed its check, on eight pairs whose measured values were already known, all by internal photoemission in one group. The insulator's conduction edge over the channel's valence edge was 0.46 eV off about its mean miss (root mean square), where 0.35 was asked. The same stacks gave about 0.6 without the DFT melt, and one value for every pair would give 0.22. The edge lay 0.4 eV too low on silicon, on average, with ZrO₂'s 0.9 eV too low, and 0.4 eV too high on Ge and GaAs. Barriers for holes weren't scored. The channel's gap, which the barrier for electrons subtracts, is unchecked, as are the density, the permittivity and the bonds.", "properties": {}}, "caveats": ["The channel's faces keep much of the shape that the potential gave them. In trials, about three quarters of silicon's bonds to the insulator outlasted the DFT melt, and a third of Ge's and GaAs's. A silica-rich glass may melt only in part, as half or more of a silica layer's bonds outlasted it too.", "A stack has a gap if r²SCAN gives it over 0.3 eV at its one k-point. The others are averaged in, and the mean is unsound if they are the majority.", "By our own rule, a cell is partly crystallised if its cations' strongest Bragg peak is over half a perfect crystal's. Glassy ones have 0.15 to 0.4 of it, and some lie between.", "The hybrid's gaps of these glasses can miss those of real films by about 2 eV either way. Silica's is 9.9 eV against a measured 8.9 (Afanas'ev and Stesmans, 2000)."], "this_stack": {"electron_barrier_ev": 1.651, "hole_barrier_ev": 2.916, "r2scan_gap_at_one_k_point_ev": 1.135}, "mean_of_all_stacks": {"electron_barrier_ev": 1.351, "hole_barrier_ev": 3.216, "percent_with_a_gap": 100.0}, "partly_crystallised": false, "strongest_bragg_peak_of_the_cations": 0.212, "mean_atom_of_the_channel_faces": {"bonds_to_insulator_anions": 2.0, "bonds_to_insulator_cations": 0.0, "bonds_along_the_face": 0.0, "share_with_under_four_bonds": 0.0}, "largest_force_left_ev_angstrom": 0.027, "without_the_dft_melt": {"electron_barrier_ev": 1.294, "hole_barrier_ev": 3.273}, "share_of_face_bonds_that_outlasted_the_dft_melt": 0.66, "share_of_insulator_bonds_that_outlasted_it": 0.14, "oxygen_oxygen_bonds": 0, "structure_from_learned_potential": {"lattice_angstrom": [[11.106, 0.0, 0.0], [0.0, 11.106, 0.0], [0.0, 0.0, 30.859]], "sites_fractional": [["Si", 0.9794, 0.9795, 0.4497], ["Ge", 0.2523, 0.2934, 0.4563], ["Si", 0.987, 0.4891, 0.4475], ["Ge", 0.2753, 0.7749, 0.452], ["Si", 0.4843, 0.9877, 0.4469], ["Ge", 0.7787, 0.2732, 0.4547], ["Si", 0.4874, 0.4758, 0.452], ["Ge", 0.7537, 0.7896, 0.4509], ["Si", 0.1202, 0.3843, 0.4021], ["Ge", 0.3685, 0.1357, 0.4105], ["Si", 0.1213, 0.8749, 0.4068], ["Ge", 0.3872, 0.6251, 0.4079], ["Si", 0.6214, 0.3688, 0.4075], ["Ge", 0.8842, 0.1283, 0.4065], ["Si", 0.6192, 0.8874, 0.4004], ["Ge", 0.8734, 0.6343, 0.4086], ["Si", 0.0058, 0.2501, 0.3598], ["Ge", 0.2456, 0.0049, 0.3624], ["Si", 0.0031, 0.7492, 0.3613], ["Ge", 0.2522, 0.5082, 0.3606], ["Si", 0.5013, 0.2467, 0.3618], ["Ge", 0.7522, 0.0099, 0.3596], ["Si", 0.5045, 0.7493, 0.3599], ["Ge", 0.7453, 0.5027, 0.3629], ["Si", 0.1223, 0.125, 0.3149], ["Ge", 0.3778, 0.375, 0.3149], ["Si", 0.1223, 0.625, 0.3149], ["Ge", 0.3778, 0.875, 0.3149], ["Si", 0.6223, 0.125, 0.3149], ["Ge", 0.8778, 0.375, 0.3149], ["Si", 0.6223, 0.625, 0.3149], ["Ge", 0.8778, 0.875, 0.3149], ["Si", 0.0027, 0.0, 0.2699], ["Ge", 0.2472, 0.25, 0.2699], ["Si", 0.0027, 0.5, 0.2699], ["Ge", 0.2472, 0.75, 0.2699], ["Si", 0.5027, 0.0, 0.2699], ["Ge", 0.7472, 0.25, 0.2699], ["Si", 0.5027, 0.5, 0.2699], ["Ge", 0.7472, 0.75, 0.2699], ["Si", 0.1223, 0.375, 0.2249], ["Ge", 0.3778, 0.125, 0.2249], ["Si", 0.1223, 0.875, 0.2249], ["Ge", 0.3778, 0.625, 0.2249], ["Si", 0.6223, 0.375, 0.2249], ["Ge", 0.8778, 0.125, 0.2249], ["Si", 0.6223, 0.875, 0.2249], ["Ge", 0.8778, 0.625, 0.2249], ["Si", 0.0027, 0.25, 0.1799], ["Ge", 0.2472, 0.0, 0.1799], ["Si", 0.0027, 0.75, 0.1799], ["Ge", 0.2472, 0.5, 0.1799], ["Si", 0.5027, 0.25, 0.1799], ["Ge", 0.7472, 0.0, 0.1799], ["Si", 0.5027, 0.75, 0.1799], ["Ge", 0.7472, 0.5, 0.1799], ["Si", 0.1223, 0.125, 0.135], ["Ge", 0.3778, 0.375, 0.135], ["Si", 0.1223, 0.625, 0.135], ["Ge", 0.3778, 0.875, 0.135], ["Si", 0.6223, 0.125, 0.135], ["Ge", 0.8778, 0.375, 0.135], ["Si", 0.6223, 0.625, 0.135], ["Ge", 0.8778, 0.875, 0.135], ["Si", 0.9987, 0.0059, 0.0894], ["Ge", 0.2513, 0.2451, 0.0906], ["Si", 0.0084, 0.4989, 0.0884], ["Ge", 0.2485, 0.7467, 0.0885], ["Si", 0.5088, 0.9978, 0.0891], ["Ge", 0.7522, 0.2466, 0.0886], ["Si", 0.5029, 0.5043, 0.0921], ["Ge", 0.7504, 0.7514, 0.089], ["Si", 0.1301, 0.3675, 0.0443], ["Ge", 0.3935, 0.1308, 0.0461], ["Si", 0.1189, 0.8772, 0.0475], ["Ge", 0.3924, 0.6302, 0.044], ["Si", 0.6273, 0.3831, 0.0501], ["Ge", 0.8895, 0.1372, 0.0389], ["Si", 0.6319, 0.8813, 0.0416], ["Ge", 0.8929, 0.636, 0.0451], ["Si", 0.0446, 0.2298, 0.9922], ["Ge", 0.2453, 0.0113, 0.0083], ["Si", 0.9837, 0.7858, 0.9981], ["Ge", 0.291, 0.4667, 0.0057], ["Si", 0.5041, 0.2755, 0.0036], ["Ge", 0.7752, 0.9962, 0.9922], ["Si", 0.5416, 0.7295, 0.9991], ["Ge", 0.7488, 0.5164, 0.0063], ["O", 0.9609, 0.2002, 0.5872], ["O", 0.5265, 0.331, 0.8868], ["Zr", 0.0781, 0.2256, 0.8817], ["Zr", 0.2909, 0.9771, 0.6251], ["O", 0.8545, 0.6189, 0.7229], ["O", 0.7882, 0.0707, 0.6825], ["Zr", 0.2515, 0.4978, 0.64], ["O", 0.4498, 0.8045, 0.7816], ["O", 0.3999, 0.1343, 0.8208], ["O", 0.8826, 0.8779, 0.9791], ["O", 0.1382, 0.1187, 0.9883], ["O", 0.9147, 0.7401, 0.6422], ["Zr", 0.8076, 0.8569, 0.599], ["Zr", 0.1146, 0.5978, 0.9203], ["O", 0.7107, 0.4507, 0.6881], ["O", 0.2388, 0.1182, 0.6658], ["O", 0.1763, 0.2936, 0.5077], ["O", 0.7629, 0.6967, 0.5789], ["Zr", 0.6339, 0.6165, 0.5425], ["O", 0.0172, 0.2714, 0.9431], ["Zr", 0.6387, 0.1823, 0.9077], ["O", 0.1938, 0.3652, 0.8694], ["O", 0.9959, 0.5972, 0.8006], ["O", 0.2412, 0.1447, 0.8982], ["Zr", 0.555, 0.4681, 0.8407], ["O", 0.0214, 0.8136, 0.7272], ["Zr", 0.7201, 0.5199, 0.7567], ["O", 0.5722, 0.5303, 0.4895], ["O", 0.7202, 0.8249, 0.8803], ["O", 0.4974, 0.8534, 0.7008], ["Zr", 0.7936, 0.2602, 0.8133], ["O", 0.7018, 0.8407, 0.6567], ["Zr", 0.7907, 0.2551, 0.6968], ["Zr", 0.3382, 0.9061, 0.7383], ["O", 0.6634, 0.9497, 0.5769], ["O", 0.1362, 0.6084, 0.663], ["O", 0.4874, 0.7136, 0.5508], ["O", 0.7519, 0.2871, 0.6294], ["Zr", 0.765, 0.665, 0.6683], ["O", 0.3755, 0.3952, 0.4703], ["O", 0.2155, 0.8972, 0.8648], ["Zr", 0.1068, 0.2243, 0.6422], ["O", 0.4167, 0.2972, 0.7395], ["O", 0.3033, 0.9409, 0.9617], ["O", 0.1459, 0.1522, 0.8196], ["O", 0.2271, 0.5165, 0.9571], ["Zr", 0.1014, 0.9728, 0.8203], ["Zr", 0.6151, 0.4143, 0.6331], ["O", 0.6154, 0.2716, 0.8043], ["O", 0.4598, 0.0587, 0.6471], ["O", 0.6568, 0.5637, 0.8921], ["O", 0.0816, 0.0456, 0.754], ["O", 0.8765, 0.1488, 0.7655], ["O", 0.7682, 0.2368, 0.511], ["O", 0.7323, 0.6925, 0.7927], ["O", 0.883, 0.3956, 0.4633], ["O", 0.4419, 0.8507, 0.8714], ["Zr", 0.3645, 0.2567, 0.8655], ["O", 0.3966, 0.8808, 0.4668], ["O", 0.9792, 0.3074, 0.8253], ["O", 0.799, 0.8725, 0.7419], ["O", 0.8111, 0.4662, 0.9572], ["Zr", 0.6272, 0.8126, 0.7593], ["O", 0.5999, 0.2191, 0.9699], ["O", 0.9842, 0.2367, 0.6927], ["O", 0.4493, 0.3531, 0.6374], ["O", 0.6031, 0.6016, 0.6356], ["Zr", 0.5102, 0.1589, 0.7716], ["Zr", 0.6105, 0.0096, 0.6831], ["O", 0.9893, 0.5124, 0.886], ["O", 0.2388, 0.7449, 0.506], ["O", 0.0191, 0.9665, 0.6619], ["Zr", 0.2976, 0.7297, 0.5662], ["O", 0.5998, 0.1968, 0.7007], ["O", 0.0478, 0.7292, 0.9557], ["O", 0.4672, 0.6302, 0.8515], ["O", 0.9403, 0.8778, 0.8218], ["O", 0.6709, 0.7706, 0.5011], ["O", 0.3992, 0.3613, 0.9829], ["O", 0.3884, 0.9122, 0.5731], ["O", 0.1995, 0.6422, 0.8676], ["O", 0.5024, 0.774, 0.9516], ["O", 0.0483, 0.0503, 0.4883], ["O", 0.8077, 0.3561, 0.7528], ["O", 0.9431, 0.9318, 0.5675], ["Zr", 0.3413, 0.9834, 0.9023], ["O", 0.8718, 0.8925, 0.4676], ["Zr", 0.4733, 0.6827, 0.6736], ["O", 0.224, 0.5583, 0.5709], ["O", 0.3899, 0.3953, 0.8221], ["Zr", 0.8197, 0.316, 0.5659], ["Zr", 0.9138, 0.7371, 0.7737], ["O", 0.7458, 0.4568, 0.8242], ["Zr", 0.084, 0.7861, 0.664], ["O", 0.378, 0.0741, 0.7317], ["Zr", 0.3551, 0.4602, 0.7595], ["Zr", 0.3882, 0.2212, 0.6804], ["Zr", 0.5432, 0.8975, 0.5366], ["Zr", 0.3225, 0.7512, 0.8312], ["O", 0.6275, 0.6688, 0.7168], ["O", 0.3668, 0.6513, 0.6241], ["O", 0.6734, 0.4455, 0.5709], ["O", 0.2642, 0.8595, 0.6815], ["Zr", 0.9344, 0.9901, 0.7177], ["O", 0.2358, 0.3393, 0.6781], ["O", 0.5425, 0.5056, 0.7736], ["O", 0.5557, 0.0268, 0.4906], ["O", 0.6429, 0.6283, 0.9883], ["O", 0.9401, 0.4372, 0.5576], ["O", 0.7344, 0.0909, 0.8493], ["O", 0.2213, 0.8576, 0.7859], ["Zr", 0.0569, 0.2285, 0.7689], ["Zr", 0.1138, 0.4383, 0.5416], ["O", 0.1839, 0.8278, 0.6048], ["O", 0.1459, 0.3666, 0.6049], ["Zr", 0.1295, 0.4987, 0.8223], ["O", 0.9956, 0.0544, 0.8751], ["O", 0.7815, 0.2938, 0.8846], ["Zr", 0.0375, 0.0688, 0.5527], ["O", 0.0713, 0.5337, 0.4868], ["O", 0.7536, 0.0409, 0.9354], ["O", 0.378, 0.5536, 0.7011], ["O", 0.4793, 0.1042, 0.9], ["O", 0.6032, 0.0028, 0.752], ["Zr", 0.574, 0.732, 0.8936], ["O", 0.2673, 0.597, 0.7918], ["Zr", 0.8126, 0.469, 0.8933], ["O", 0.1805, 0.0891, 0.5898], ["O", 0.1715, 0.382, 0.7714], ["Zr", 0.8318, 0.9651, 0.8746]]}, "structure_after_r2scan_melt": {"lattice_angstrom": [[11.106, 0.0, 0.0], [0.0, 11.106, 0.0], [0.0, 0.0, 30.859]], "sites_fractional": [["Si", 0.9727, 0.9835, 0.4484], ["Ge", 0.2759, 0.2667, 0.4468], ["Si", 0.9878, 0.468, 0.4501], ["Ge", 0.2708, 0.7692, 0.4501], ["Si", 0.4797, 0.9702, 0.4445], ["Ge", 0.767, 0.2731, 0.4499], ["Si", 0.4843, 0.4807, 0.4557], ["Ge", 0.7796, 0.758, 0.4515], ["Si", 0.1205, 0.3656, 0.4037], ["Ge", 0.39, 0.1248, 0.403], ["Si", 0.1224, 0.8789, 0.4069], ["Ge", 0.3846, 0.6207, 0.4084], ["Si", 0.6199, 0.3818, 0.4069], ["Ge", 0.8744, 0.1232, 0.4039], ["Si", 0.623, 0.8606, 0.4064], ["Ge", 0.8899, 0.6181, 0.4051], ["Si", 0.0002, 0.2455, 0.3588], ["Ge", 0.2472, 0.006, 0.3611], ["Si", 0.0081, 0.7522, 0.3599], ["Ge", 0.2441, 0.4989, 0.3612], ["Si", 0.5096, 0.2551, 0.3592], ["Ge", 0.7394, 0.997, 0.3606], ["Si", 0.5013, 0.746, 0.36], ["Ge", 0.7474, 0.5048, 0.3613], ["Si", 0.1223, 0.125, 0.3149], ["Ge", 0.3778, 0.375, 0.3149], ["Si", 0.1223, 0.625, 0.3149], ["Ge", 0.3778, 0.875, 0.3149], ["Si", 0.6223, 0.125, 0.3149], ["Ge", 0.8778, 0.375, 0.3149], ["Si", 0.6223, 0.625, 0.3149], ["Ge", 0.8778, 0.875, 0.3149], ["Si", 0.0027, 0.0, 0.2699], ["Ge", 0.2472, 0.25, 0.2699], ["Si", 0.0027, 0.5, 0.2699], ["Ge", 0.2472, 0.75, 0.2699], ["Si", 0.5027, 0.0, 0.2699], ["Ge", 0.7472, 0.25, 0.2699], ["Si", 0.5027, 0.5, 0.2699], ["Ge", 0.7472, 0.75, 0.2699], ["Si", 0.1223, 0.375, 0.2249], ["Ge", 0.3778, 0.125, 0.2249], ["Si", 0.1223, 0.875, 0.2249], ["Ge", 0.3778, 0.625, 0.2249], ["Si", 0.6223, 0.375, 0.2249], ["Ge", 0.8778, 0.125, 0.2249], ["Si", 0.6223, 0.875, 0.2249], ["Ge", 0.8778, 0.625, 0.2249], ["Si", 0.0027, 0.25, 0.1799], ["Ge", 0.2472, 0.0, 0.1799], ["Si", 0.0027, 0.75, 0.1799], ["Ge", 0.2472, 0.5, 0.1799], ["Si", 0.5027, 0.25, 0.1799], ["Ge", 0.7472, 0.0, 0.1799], ["Si", 0.5027, 0.75, 0.1799], ["Ge", 0.7472, 0.5, 0.1799], ["Si", 0.1223, 0.125, 0.135], ["Ge", 0.3778, 0.375, 0.135], ["Si", 0.1223, 0.625, 0.135], ["Ge", 0.3778, 0.875, 0.135], ["Si", 0.6223, 0.125, 0.135], ["Ge", 0.8778, 0.375, 0.135], ["Si", 0.6223, 0.625, 0.135], ["Ge", 0.8778, 0.875, 0.135], ["Si", 0.0018, 1.0, 0.0916], ["Ge", 0.2501, 0.248, 0.09], ["Si", 0.9992, 0.5026, 0.0893], ["Ge", 0.2476, 0.7464, 0.0897], ["Si", 0.506, 0.0018, 0.0869], ["Ge", 0.7444, 0.2518, 0.0874], ["Si", 0.4989, 0.5013, 0.0903], ["Ge", 0.7415, 0.7562, 0.0909], ["Si", 0.1244, 0.3748, 0.0455], ["Ge", 0.3831, 0.1283, 0.0435], ["Si", 0.1162, 0.8768, 0.0464], ["Ge", 0.3836, 0.6309, 0.0411], ["Si", 0.6157, 0.3797, 0.0446], ["Ge", 0.8807, 0.1206, 0.0422], ["Si", 0.6216, 0.8728, 0.039], ["Ge", 0.8759, 0.6346, 0.0476], ["Si", 0.0308, 0.2256, 0.0015], ["Ge", 0.2332, 0.0114, 0.0041], ["Si", 0.9846, 0.7644, 0.0004], ["Ge", 0.27, 0.4772, 0.0021], ["Si", 0.4836, 0.2696, 0.9974], ["Ge", 0.7813, 0.9701, 0.9959], ["Si", 0.5245, 0.7299, 0.9914], ["Ge", 0.7312, 0.5269, 0.0051], ["O", 0.5542, 0.4477, 0.5831], ["O", 0.5425, 0.2048, 0.8552], ["Zr", 0.0503, 0.3798, 0.8304], ["Zr", 0.7875, 0.2053, 0.6655], ["O", 0.9048, 0.8046, 0.594], ["O", 0.5399, 0.4245, 0.775], ["Zr", 0.5303, 0.6351, 0.5641], ["O", 1.0, 0.0005, 0.8986], ["O", 0.2548, 0.9917, 0.86], ["O", 0.8883, 0.8562, 0.9768], ["O", 0.1286, 0.1266, 0.9828], ["O", 0.7778, 0.6955, 0.5054], ["Zr", 0.947, 0.3869, 0.6014], ["Zr", 0.0975, 0.6319, 0.9051], ["O", 0.5849, 0.9274, 0.6496], ["O", 0.0009, 0.5015, 0.7225], ["O", 0.2327, 0.2055, 0.4976], ["O", 0.0408, 0.2671, 0.5711], ["Zr", 0.4049, 0.3492, 0.5984], ["O", 0.986, 0.2671, 0.9537], ["Zr", 0.6329, 0.1186, 0.9054], ["O", 0.8027, 0.6354, 0.7687], ["O", 0.1604, 0.1895, 0.8394], ["O", 0.2726, 0.9064, 0.7707], ["Zr", 0.8625, 0.3621, 0.9147], ["O", 0.4107, 0.4074, 0.6594], ["Zr", 0.5295, 0.2406, 0.7928], ["O", 0.5333, 0.533, 0.5015], ["O", 0.4668, 0.7729, 0.9449], ["O", 0.1864, 0.6804, 0.6715], ["Zr", 0.7342, 0.8102, 0.7659], ["O", 0.7096, 0.9779, 0.5695], ["Zr", 0.1335, 0.5985, 0.7539], ["Zr", 0.3612, 0.1458, 0.8631], ["O", 0.9287, 0.3311, 0.6625], ["O", 0.5378, 0.5817, 0.696], ["O", 0.5383, 0.2266, 0.5702], ["O", 0.8246, 0.0208, 0.6561], ["Zr", 0.8435, 0.655, 0.5626], ["O", 0.3789, 0.3799, 0.4654], ["O", 0.2233, 0.7407, 0.8923], ["Zr", 0.8442, 0.5843, 0.7061], ["O", 0.3791, 0.1245, 0.7977], ["O", 0.2643, 0.9487, 0.9538], ["O", 0.2732, 0.2348, 0.9124], ["O", 0.9557, 0.7304, 0.8818], ["Zr", 0.1859, 0.0643, 0.791], ["Zr", 0.4238, 0.0037, 0.6405], ["O", 0.7553, 0.0167, 0.9415], ["O", 0.2801, 0.4422, 0.565], ["O", 0.5606, 0.8162, 0.7715], ["O", 0.0579, 0.8896, 0.6693], ["O", 0.722, 0.2742, 0.903], ["O", 0.7046, 0.2395, 0.5028], ["O", 0.308, 0.6206, 0.7959], ["O", 0.8076, 0.4729, 0.5656], ["O", 0.3692, 0.3477, 0.8389], ["Zr", 0.3252, 0.4188, 0.9029], ["O", 0.3669, 0.8943, 0.4644], ["O", 0.411, 0.6323, 0.6093], ["O", 0.3676, 0.7489, 0.7188], ["O", 0.8121, 0.4723, 0.962], ["Zr", 0.3017, 0.846, 0.5642], ["O", 0.6986, 0.5889, 0.8568], ["O", 0.1676, 0.174, 0.7379], ["O", 0.3113, 0.8678, 0.6316], ["O", 0.8784, 0.3817, 0.4684], ["Zr", 0.3473, 0.4439, 0.7829], ["Zr", 0.0497, 0.7294, 0.6318], ["O", 0.2145, 0.5106, 0.9499], ["O", 0.232, 0.724, 0.5045], ["O", 0.6216, 0.2406, 0.6787], ["Zr", 0.371, 0.6058, 0.6744], ["O", 0.744, 0.4407, 0.7023], ["O", 0.6995, 0.8016, 0.9052], ["O", 0.9156, 0.1561, 0.7138], ["O", 0.7898, 0.9798, 0.7563], ["O", 0.1718, 0.7201, 0.5829], ["O", 0.4621, 0.53, 0.9032], ["O", 0.8128, 0.8153, 0.8247], ["O", 0.4533, 0.7739, 0.8537], ["O", 0.4694, 0.023, 0.8972], ["O", 0.288, 0.5148, 0.724], ["O", 0.434, 0.991, 0.573], ["O", 0.0035, 0.0654, 0.4908], ["Zr", 0.3433, 0.8747, 0.9022], ["O", 0.8796, 0.8803, 0.4644], ["Zr", 0.5649, 0.4085, 0.7076], ["O", 0.1609, 0.32, 0.674], ["O", 0.3859, 0.371, 0.9789], ["Zr", 0.6829, 0.3411, 0.5564], ["Zr", 0.3961, 0.7823, 0.7893], ["O", 0.8215, 0.7974, 0.7034], ["Zr", 0.7391, 0.884, 0.6214], ["O", 0.6923, 0.1939, 0.7773], ["Zr", 0.8414, 0.8954, 0.8883], ["Zr", 0.5735, 0.0636, 0.5438], ["Zr", 0.2993, 0.2243, 0.6926], ["Zr", 0.0348, 0.3074, 0.7217], ["O", 0.6866, 0.7053, 0.5932], ["O", 0.3169, 0.0291, 0.6931], ["O", 0.3631, 0.1856, 0.6305], ["O", 0.7759, 0.0487, 0.8528], ["Zr", 0.2285, 0.8539, 0.7031], ["O", 0.0989, 0.769, 0.7428], ["O", 0.1749, 0.4781, 0.8707], ["O", 0.5534, 0.0353, 0.4826], ["O", 0.6245, 0.6284, 0.9774], ["O", 0.4562, 0.7767, 0.5401], ["O", 0.0121, 0.0223, 0.7749], ["O", 0.189, 0.9859, 0.5562], ["Zr", 0.8473, 0.1219, 0.7965], ["Zr", 0.1148, 0.1312, 0.5345], ["O", 0.4132, 0.2927, 0.7372], ["O", 0.9149, 0.6111, 0.6464], ["Zr", 0.9281, 0.9627, 0.7115], ["O", 0.93, 0.4855, 0.8734], ["O", 0.1655, 0.3976, 0.7772], ["Zr", 0.1739, 0.5722, 0.5406], ["O", 0.0668, 0.5225, 0.4897], ["O", 0.5512, 0.1951, 0.9603], ["O", 0.7907, 0.2647, 0.601], ["O", 0.0242, 0.5676, 0.8066], ["O", 0.9475, 0.2852, 0.7855], ["Zr", 0.5736, 0.6727, 0.8902], ["O", 0.9722, 0.2544, 0.8729], ["Zr", 0.8617, 0.6323, 0.8346], ["O", 0.0209, 0.5533, 0.5762], ["O", 0.0561, 0.6838, 0.9666], ["Zr", 0.0902, 0.1445, 0.9033]]}, "structure_after_r2scan": {"lattice_angstrom": [[11.106, 0.0, 0.0], [0.0, 11.106, 0.0], [0.0, 0.0, 30.859]], "sites_fractional": [["Si", 0.9748, 0.9795, 0.4481], ["Ge", 0.2794, 0.2653, 0.4506], ["Si", 0.9903, 0.4695, 0.4491], ["Ge", 0.266, 0.7681, 0.4531], ["Si", 0.4771, 0.9692, 0.4452], ["Ge", 0.7694, 0.2755, 0.4498], ["Si", 0.4919, 0.4732, 0.4572], ["Ge", 0.778, 0.7607, 0.4533], ["Si", 0.1259, 0.3647, 0.4055], ["Ge", 0.3859, 0.1234, 0.4037], ["Si", 0.1196, 0.8723, 0.407], ["Ge", 0.3858, 0.6204, 0.4118], ["Si", 0.6233, 0.3791, 0.4062], ["Ge", 0.8748, 0.1236, 0.4052], ["Si", 0.6216, 0.8597, 0.4069], ["Ge", 0.8874, 0.6195, 0.4068], ["Si", 0.0023, 0.246, 0.3598], ["Ge", 0.2451, 0.0008, 0.3611], ["Si", 0.004, 0.7483, 0.3603], ["Ge", 0.249, 0.5012, 0.3627], ["Si", 0.5067, 0.2519, 0.3597], ["Ge", 0.7413, 0.9969, 0.3614], ["Si", 0.5012, 0.7423, 0.3608], ["Ge", 0.748, 0.5042, 0.3608], ["Si", 0.1223, 0.125, 0.3149], ["Ge", 0.3778, 0.375, 0.3149], ["Si", 0.1223, 0.625, 0.3149], ["Ge", 0.3778, 0.875, 0.3149], ["Si", 0.6223, 0.125, 0.3149], ["Ge", 0.8778, 0.375, 0.3149], ["Si", 0.6223, 0.625, 0.3149], ["Ge", 0.8778, 0.875, 0.3149], ["Si", 0.0027, 0.0, 0.2699], ["Ge", 0.2472, 0.25, 0.2699], ["Si", 0.0027, 0.5, 0.2699], ["Ge", 0.2472, 0.75, 0.2699], ["Si", 0.5027, 0.0, 0.2699], ["Ge", 0.7472, 0.25, 0.2699], ["Si", 0.5027, 0.5, 0.2699], ["Ge", 0.7472, 0.75, 0.2699], ["Si", 0.1223, 0.375, 0.2249], ["Ge", 0.3778, 0.125, 0.2249], ["Si", 0.1223, 0.875, 0.2249], ["Ge", 0.3778, 0.625, 0.2249], ["Si", 0.6223, 0.375, 0.2249], ["Ge", 0.8778, 0.125, 0.2249], ["Si", 0.6223, 0.875, 0.2249], ["Ge", 0.8778, 0.625, 0.2249], ["Si", 0.0027, 0.25, 0.1799], ["Ge", 0.2472, 0.0, 0.1799], ["Si", 0.0027, 0.75, 0.1799], ["Ge", 0.2472, 0.5, 0.1799], ["Si", 0.5027, 0.25, 0.1799], ["Ge", 0.7472, 0.0, 0.1799], ["Si", 0.5027, 0.75, 0.1799], ["Ge", 0.7472, 0.5, 0.1799], ["Si", 0.1223, 0.125, 0.135], ["Ge", 0.3778, 0.375, 0.135], ["Si", 0.1223, 0.625, 0.135], ["Ge", 0.3778, 0.875, 0.135], ["Si", 0.6223, 0.125, 0.135], ["Ge", 0.8778, 0.375, 0.135], ["Si", 0.6223, 0.625, 0.135], ["Ge", 0.8778, 0.875, 0.135], ["Si", 0.9984, 0.0029, 0.0907], ["Ge", 0.249, 0.2495, 0.0904], ["Si", 0.0026, 0.5002, 0.0889], ["Ge", 0.2477, 0.7491, 0.0886], ["Si", 0.504, 0.0021, 0.0871], ["Ge", 0.7467, 0.2499, 0.0873], ["Si", 0.4992, 0.5041, 0.0894], ["Ge", 0.7431, 0.7549, 0.09], ["Si", 0.125, 0.3715, 0.0436], ["Ge", 0.3832, 0.1356, 0.043], ["Si", 0.1134, 0.874, 0.0472], ["Ge", 0.3839, 0.6336, 0.0403], ["Si", 0.6154, 0.378, 0.0441], ["Ge", 0.8817, 0.1249, 0.0408], ["Si", 0.6218, 0.8748, 0.0392], ["Ge", 0.8789, 0.6339, 0.0472], ["Si", 0.0356, 0.2229, 0.9987], ["Ge", 0.2338, 0.0118, 0.0075], ["Si", 0.9828, 0.7673, 0.0], ["Ge", 0.2692, 0.483, 0.9999], ["Si", 0.4837, 0.2776, 0.9952], ["Ge", 0.7777, 0.974, 0.9946], ["Si", 0.527, 0.7319, 0.9914], ["Ge", 0.7318, 0.5256, 0.0055], ["O", 0.523, 0.4599, 0.5851], ["O", 0.5424, 0.2154, 0.8545], ["Zr", 0.0521, 0.3997, 0.8277], ["Zr", 0.761, 0.2432, 0.6628], ["O", 0.8933, 0.8245, 0.5964], ["O", 0.5285, 0.4438, 0.7684], ["Zr", 0.53, 0.6427, 0.5641], ["O", 0.9915, 0.0124, 0.8982], ["O", 0.2418, 0.0203, 0.8764], ["O", 0.8867, 0.8612, 0.9783], ["O", 0.1316, 0.1203, 0.9797], ["O", 0.7701, 0.7056, 0.5082], ["Zr", 0.9222, 0.3803, 0.5914], ["Zr", 0.0991, 0.6448, 0.9027], ["O", 0.5669, 0.9361, 0.655], ["O", 0.9894, 0.5104, 0.7186], ["O", 0.2421, 0.2073, 0.5029], ["O", 0.0237, 0.2514, 0.5678], ["Zr", 0.381, 0.347, 0.5947], ["O", 0.9942, 0.2705, 0.9511], ["Zr", 0.6376, 0.1315, 0.9037], ["O", 0.7969, 0.6559, 0.7568], ["O", 0.1643, 0.2038, 0.8356], ["O", 0.2656, 0.9267, 0.7745], ["Zr", 0.8716, 0.3706, 0.9136], ["O", 0.386, 0.3997, 0.656], ["Zr", 0.5203, 0.2606, 0.7924], ["O", 0.5583, 0.5097, 0.5032], ["O", 0.477, 0.7745, 0.9443], ["O", 0.1619, 0.6922, 0.6777], ["Zr", 0.7286, 0.83, 0.76], ["O", 0.6951, 0.9968, 0.5756], ["Zr", 0.1296, 0.6125, 0.7467], ["Zr", 0.3636, 0.1579, 0.8642], ["O", 0.9143, 0.3623, 0.6544], ["O", 0.5278, 0.5891, 0.6826], ["O", 0.5129, 0.2385, 0.5622], ["O", 0.8056, 0.0586, 0.6543], ["Zr", 0.8297, 0.671, 0.567], ["O", 0.3834, 0.3797, 0.469], ["O", 0.2236, 0.7576, 0.8923], ["Zr", 0.8292, 0.5688, 0.7005], ["O", 0.3783, 0.1331, 0.7984], ["O", 0.2923, 0.9346, 0.9635], ["O", 0.2747, 0.257, 0.9095], ["O", 0.9563, 0.7443, 0.8769], ["Zr", 0.1824, 0.0917, 0.7862], ["Zr", 0.4076, 0.0074, 0.6428], ["O", 0.75, 0.0218, 0.9403], ["O", 0.2555, 0.4485, 0.5649], ["O", 0.5575, 0.8209, 0.7699], ["O", 0.0491, 0.9172, 0.6737], ["O", 0.7312, 0.2829, 0.8999], ["O", 0.6985, 0.2508, 0.5013], ["O", 0.3001, 0.6404, 0.7932], ["O", 0.7712, 0.4932, 0.5654], ["O", 0.3748, 0.3612, 0.8342], ["Zr", 0.3281, 0.4351, 0.9001], ["O", 0.3596, 0.8977, 0.4635], ["O", 0.3881, 0.6671, 0.6034], ["O", 0.3616, 0.7749, 0.7188], ["O", 0.8141, 0.47, 0.9619], ["Zr", 0.3039, 0.8307, 0.5673], ["O", 0.6965, 0.6014, 0.8486], ["O", 0.1581, 0.199, 0.7359], ["O", 0.2993, 0.8649, 0.6388], ["O", 0.8841, 0.3823, 0.4685], ["Zr", 0.3431, 0.4662, 0.7811], ["Zr", 0.0345, 0.7617, 0.6355], ["O", 0.2188, 0.5211, 0.9467], ["O", 0.2294, 0.7263, 0.5086], ["O", 0.5872, 0.2496, 0.6733], ["Zr", 0.3621, 0.6456, 0.6717], ["O", 0.7232, 0.4255, 0.6964], ["O", 0.707, 0.8044, 0.9022], ["O", 0.8925, 0.1926, 0.7117], ["O", 0.7812, 0.0061, 0.7564], ["O", 0.1472, 0.726, 0.5858], ["O", 0.469, 0.5399, 0.8988], ["O", 0.8125, 0.8267, 0.8185], ["O", 0.4526, 0.7902, 0.8533], ["O", 0.4731, 0.0296, 0.8958], ["O", 0.2956, 0.5359, 0.7187], ["O", 0.4289, 0.9827, 0.5762], ["O", 0.0254, 0.0555, 0.4888], ["Zr", 0.3492, 0.8865, 0.9064], ["O", 0.8762, 0.8841, 0.4654], ["Zr", 0.5345, 0.4149, 0.7006], ["O", 0.1459, 0.3323, 0.6706], ["O", 0.3868, 0.3799, 0.9769], ["Zr", 0.6488, 0.3651, 0.549], ["Zr", 0.3897, 0.7991, 0.7894], ["O", 0.8024, 0.8478, 0.6949], ["Zr", 0.7267, 0.9017, 0.6291], ["O", 0.6881, 0.2217, 0.7782], ["Zr", 0.8428, 0.9049, 0.8831], ["Zr", 0.5615, 0.0678, 0.5456], ["Zr", 0.2874, 0.2419, 0.688], ["Zr", 0.0236, 0.3244, 0.718], ["O", 0.6712, 0.7231, 0.5958], ["O", 0.3022, 0.0465, 0.6958], ["O", 0.3411, 0.1824, 0.6257], ["O", 0.774, 0.0619, 0.8519], ["Zr", 0.2118, 0.8756, 0.7084], ["O", 0.0967, 0.7835, 0.7492], ["O", 0.1814, 0.4949, 0.8664], ["O", 0.5521, 0.029, 0.4843], ["O", 0.629, 0.6306, 0.9788], ["O", 0.4553, 0.7721, 0.5337], ["O", 0.0038, 0.048, 0.772], ["O", 0.1906, 0.9743, 0.5599], ["Zr", 0.8416, 0.1464, 0.7968], ["Zr", 0.1195, 0.1211, 0.5364], ["O", 0.3987, 0.3019, 0.7359], ["O", 0.8978, 0.6407, 0.6468], ["Zr", 0.9073, 0.0047, 0.7079], ["O", 0.9366, 0.502, 0.8728], ["O", 0.1648, 0.4191, 0.7728], ["Zr", 0.1517, 0.5782, 0.5425], ["O", 0.0714, 0.5284, 0.4871], ["O", 0.5498, 0.2079, 0.9567], ["O", 0.7595, 0.2814, 0.5965], ["O", 0.0131, 0.5756, 0.8004], ["O", 0.9461, 0.3061, 0.7841], ["Zr", 0.5771, 0.6849, 0.8864], ["O", 0.9774, 0.2671, 0.8698], ["Zr", 0.8617, 0.6477, 0.8299], ["O", 0.9903, 0.5511, 0.572], ["O", 0.0487, 0.6896, 0.9635], ["Zr", 0.096, 0.1484, 0.8998]]}, "definitions": "The barrier for holes is the channel's valence edge less the insulator's, and that for electrons is the insulator's conduction edge less the channel's. By our own rule, the glass's valence edge passes over one filled level for every 20 anions, which in oxides usually puts it 0.2 to 0.7 eV under the highest, and with nitrogen can put it further. Its conduction edge passes over up to as many empty levels that are spread over fewer than ten atoms.", "run_times": ["r²SCAN and HSE06 on the channel's crystal in our DFT code (8 atoms): 40 s on 16 vCPUs (AMD EPYC).", "melt, quench and vibrations of the glass with PET-MAD, 6 runs (99 atoms): 888 to 1,535 s each on 4 vCPUs (AMD EPYC, Intel Xeon).", "r²SCAN relaxation of the glass in our DFT code, 6 runs (99 atoms): 70 to 394 s each on 16 vCPUs (AMD EPYC, Intel Xeon).", "levels of the glass in our DFT code, once with HSE06 and twice with dielectric-dependent PBE0, 6 runs (99 atoms): 195 to 486 s each on 16 vCPUs (AMD EPYC, Intel Xeon).", "melt and quench of the insulator on the channel with PET-MAD, 4 runs (218 atoms): 1,588 to 2,512 s each on 16 vCPUs (AMD EPYC).", "r²SCAN dynamics of the stack in our DFT code, 156 runs (218 atoms): 641 to 4,249 s each on 16 vCPUs (AMD EPYC, Intel Xeon).", "r²SCAN relaxation of the stack in our DFT code, 8 runs (218 atoms): 167 to 332 s each on 16 vCPUs (AMD EPYC)."]}